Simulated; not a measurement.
{"formula": "LiErP4O12", "space_group": "C2/c", "property": "effective masses", "method": {"name": "r²SCAN without spin–orbit coupling or phonons, as the bare bands' conductivity masses, averaged over each edge's carriers at 300 K", "program": "Our DFT code and BoltzTraP2 26.3.1"}, "notes": ["A carrier's mass is the harmonic mean over directions.", "The distance to the next band is the least at one k-point, among the states within 0.1 eV of the edge.", "A density-of-states mass gives the effective density of states at 300 K, and can lie under the conductivity mass where a band isn't parabolic.", "Real 4f levels, which are left out, can lie within the gap, and then take the place of a band edge.", "Coordinates of k are in the reciprocal axes of the conventional cell.", "The remaining notes are on the crystal's structure and ground state.", "Er is calculated as trivalent, with its 4f electrons held in the core, so their moment and levels are left out. Its PAW file is pslibrary's, regenerated with an added f projector that was set by agreement with VASP.", "The gap in r²SCAN is usually too narrow, but the 4f levels that are left out, above all Pr's and Tb's, can really lie inside a wide gap, and make the real one narrower still."], "caution": "Some of these results are doubtful; see the notes after them.", "structure": {"cell": {"a": 16.163, "b": 7.006, "c": 9.51, "beta": 125.93}, "sites": [["Li", "4e", 0, 0.2075, 0.25], ["Er", "4e", 0, 0.7039, 0.25], ["P", "8f", 0.1368, 0.051, 0.6155], ["P", "8f", 0.1453, 0.352, 0.1933], ["O", "8f", 0.0645, 0.0023, 0.4265], ["O", "8f", 0.0687, 0.4198, 0.2215], ["O", "8f", 0.1122, 0.2156, 0.6838], ["O", "8f", 0.1274, 0.3831, 0.0229], ["O", "8f", 0.1554, 0.1274, 0.2341], ["O", "8f", 0.2454, 0.076, 0.6494]], "relaxed_in": "r²SCAN", "starting_structure": "a calculated one from the Materials Project"}, "values": {"electron_mass_mₑ": 0.53, "electron_masses_by_direction_mₑ": {"at 11° from the normal to the bc plane": 0.51, "along b": 0.52, "at 11° from c": 0.57}, "electron_density_of_states_mass_mₑ": 0.53, "effective_density_of_conduction_states_at_300_K_per_cm3": 9.6e+18, "conduction_bottom_at": "Γ", "distance_to_the_next_conduction_band_eV": 0.79, "hole_mass_mₑ": 17, "hole_masses_by_direction_mₑ": {"along c": 12, "normal to the bc plane": 20, "along b": 23}, "hole_density_of_states_mass_mₑ": 14, "effective_density_of_valence_states_at_300_K_per_cm3": 1.3e+21, "valence_top_at": "near k = (0, 0.33, 0)", "distance_to_the_next_valence_band_eV": 0.0}, "ground_state": {"method": "r²SCAN", "program": "our DFT code", "energy_above_hull_meV_per_atom": 0, "magnetic_order_without_4f_moments": "none"}, "notes_on_the_results": {"notes": ["The remaining notes are on the crystal's structure and ground state.", "Learned potentials relaxed some other structures of this formula and put them higher, and DFT didn't calculate them, so one may still be lower."], "on_the_method": {"known_error": "We have no test on bands as narrow as its holes', whose masses depend strongly on the functional, and whose real carriers often hop as small polarons."}}, "run_times": {"this_property": ["Our DFT code, r²SCAN single point with band energies, 5 runs (36 atoms, 24 k-points): from 14 s (bands at 44 k-points) to 71 s (bands at 320 k-points) on 16 vCPUs (AMD EPYC), summing to 3.3 min.", "Our DFT code, r²SCAN single point with band energies (36 atoms, 24 k-points, bands at 1 k-point): 19 s on 4 vCPUs (AMD EPYC).", "BoltzTraP2, band interpolation and Boltzmann transport (36 atoms, 11 bands, 286 irreducible k-points): 6 s on 4 vCPUs (AMD EPYC).", "Together these used 54 vCPU-minutes."]}}